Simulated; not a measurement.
{"formula": "Cu2HgGeS4", "space_group": "Pmn2_1", "property": "point defect", "of": {"defect": "Al on Ge's site"}, "method": {"name": "HSE06 supercell at one k-point, with the atoms held where r²SCAN left them after a search in PBEsol, and corrected for its size", "program": "VASP 6.6.1, with our DFT code for the band gap and the permittivities, and pydefect 0.10.1 for the correction", "known_error": "Only two deep acceptors' levels were checked, which were 0.06 and 0.13 eV deeper than measured."}, "notes": ["Charges from +1 to −1 were calculated, in a supercell of 64 atoms whose images lie 11.9 Å apart. There, at one mean-value k-point, away from Γ, VASP relaxed eight defect structures with PBEsol, and then, with r²SCAN, the best at each charge that the defect held. A relaxation stops, often at its first step in the second functional, once it is predicted to gain under 4 meV more in the first or 8 meV in the second, and that gain is counted. One that runs out of steps may have up to 50 meV left. The size correction (after Kumagai and Oba) uses a static permittivity of 11.6 to 15.2 by axis, from our DFT code's perturbation theory with r²SCAN. That functional gives this crystal a direct gap of only 0.36 eV, so the permittivity is a rough one, from a coarse k-mesh that avoids the points of high symmetry.", "Only the nearest neighbours are listed, so longer bonds may be left out.", "A shallow level's depth isn't the hybrid's own, since the model takes its mass and permittivity from the study in r²SCAN.", "The remaining notes are on the crystal's structure and ground state.", "r²SCAN puts Cu's and Ag's filled d levels too high, so such a compound's gap is typically 0.6 to 1.1 eV too narrow, and can close."], "caution": "Some of these results are doubtful; see the notes after them.", "structure": {"cell": {"a": 7.704, "b": 6.544, "c": 6.316}, "sites": [["Cu", "4b", 0.2495, 0.1698, 0], ["Hg", "2a", 0, 0.3448, 0.4947], ["Ge", "2a", 0, 0.6776, 0.0033], ["S", "2a", 0, 0.3432, 0.091], ["S", "2a", 0, 0.7088, 0.6479], ["S", "4b", 0.2297, 0.8446, 0.1382]], "relaxed_in": "r²SCAN", "starting_structure": "a calculated one from the Materials Project"}, "values": {"host_band_gap_eV": 1.19, "stable_charges": [0, -1], "transition_levels": [{"charges": "0/-1", "above_valence_band_eV": 0.05, "below_conduction_band_eV": 1.13, "kind": "shallow acceptor"}]}, "ground_state": {"method": "r²SCAN", "program": "our DFT code", "energy_above_hull_meV_per_atom": 1, "magnetic_order": "none"}, "notes_on_the_results": {"notes": ["VASP then ran HSE06 on two of the defect's structures and on the perfect cell, with the atoms held. Those are the states that were stable in r²SCAN or might become so, and the hybrid hasn't tested any other charge. The valence-band top is the perfect cell's highest level, moved by r²SCAN's step from its k-point to the true top, and the gap of 1.2 eV is HSE06's by our DFT code. These values leave out spin–orbit coupling, which narrows the ground state's gap by 0.02 eV.", "As the Fermi level rises through the gap, the defect's charge goes from 0 to −1. (0/−1) is shallow: no deeper state of its hole was found, and a hydrogen-like model with a calculated band mass of 0.66 free-electron masses binds it by roughly 0.051 eV. No positive state was found to be stable in the gap.", "Counting from the valence-band top, the study from r²SCAN's energies, in the same gap, has (0/−1) shallow, about 0.051 eV from the valence-band top by a hydrogen-like model.", "At a charge of −1, it has 4 S at 2.24 Å, where Ge had 4 S at 2.25 Å.", "In HSE06 some of the charge is in a band at a charge of 0, so that state is left out.", "These further numbers aren't settled. A state at a charge of 0 isn't counted, since some of the charge is in a band. If it is counted, then by HSE06's own states, at 0 and −1, (0/−1) lies 0.13 eV above the valence-band top. The energy of so spread a hole depends on the cell. At its one k-point, the perfect crystal's highest filled level lies 0.14 eV below the valence-band top, and the hole gains up to 0.10 eV by exchange with itself.", "Another form of this crystal is 2 meV per atom lower, so this one may be unstable to a distortion that this supercell can't hold."]}, "run_times": {"this_property": ["Our DFT code, r²SCAN single point (16 atoms, 36 k-points): 14 s on 4 vCPUs (AMD EPYC).", "Our DFT code, HSE06 single point with band energies (16 atoms, 54 k-points, bands at 1 k-point): 3.7 min on 16 vCPUs (AMD EPYC).", "Our DFT code, r²SCAN single point with band energies (16 atoms, 64 k-points, bands at 4 k-points): 24 s on 4 vCPUs (AMD EPYC).", "Our DFT code, r²SCAN DFPT permittivity and Born charges with their ground state (16 atoms, 36 k-points): 5.1 min on 16 vCPUs (AMD EPYC).", "Our DFT code, r²SCAN DFPT Γ-point phonons with their ground state (16 atoms, 36 k-points): 39 min on 16 vCPUs (AMD EPYC).", "pydefect, finite-size charge corrections, 8 runs: 2 to 3 s each on 4 vCPUs, summing to 19 s.", "Its runs, timed or not, include those on the perfect crystal, and the semilocal search for the defect's structures."]}}